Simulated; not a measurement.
{"series": "Competing phases: rutile TiO₂ with 1 M for Ti and 2 F for O in 16 formula units, in the lowest arrangement found, stress-free", "what_changes": "M", "about": "These values are gathered from the members' own records, and the series may have further members that aren't given here. A pair of members is compared in the methods that have both. The methods disagree on it if two put it in opposite orders, each by more than any stated margin, and it's otherwise too close to tell if one is within that margin. Signs are counted likewise. A percentage is null where the mean size is within the margin. Agreement between methods doesn't show that they're right.", "quantities": [{"quantity": "the anatase phase's energy over the rutile one's, in meV per formula unit", "methods_and_checks": ["DFT in VASP at 0 K, in small ordered cells, from structures that the learned potential PET-MAD proposed. Each functional has its own relaxations, but for HSE06, which is on the r²SCAN+rVV10 structures. Of the checks against measurements that bear on such cells, r²SCAN+rVV10 passed none and missed 1, as the members' records say. A doped cell is one arrangement in one shape of cell, either of which can decide the sign of a change. Every method here puts undoped anatase, brookite and α-PbO₂-type TiO₂ below rutile, though all three are measured to lie above it."], "members": [{"member": "Ba", "note": "The rutile cell is partly rebuilt, since its framework has 2 bonds that the ideal phase lacks. ", "r²SCAN+rVV10": -111.5, "PBEsol": -161.8, "LDA": -135.5, "HSE06": -209.2}, {"member": "Be", "note": "The rutile cell is partly rebuilt, since its framework has 1 bond that the ideal phase lacks. ", "r²SCAN+rVV10": 22.8, "PBEsol": -28.7, "LDA": -5.8, "HSE06": -55.5}, {"member": "Ca", "r²SCAN+rVV10": -18.3, "PBEsol": -76.2, "LDA": -44.2, "HSE06": -114.7}, {"member": "Mg", "r²SCAN+rVV10": 21.2, "PBEsol": -36.1, "LDA": -8.9, "HSE06": -62.3}, {"member": "Pb", "r²SCAN+rVV10": -70.2, "PBEsol": -121.4, "LDA": -92.3, "HSE06": -170.7}, {"member": "Sr", "r²SCAN+rVV10": -60.6, "PBEsol": -116.7, "LDA": -86.4, "HSE06": -160.0}, {"member": "Zn", "r²SCAN+rVV10": 26.3, "PBEsol": -33.7, "LDA": -4.6, "HSE06": -62.0}], "agreement": {"margin": 1.5, "all methods": {"on_each_member's_sign": {"agree": 4, "disagree": 3}, "on_each_pair's_order": {"agree": 19, "disagree": 1, "too_close_to_tell": 1}}, "PBEsol against r²SCAN+rVV10": {"on_each_member's_sign": {"agree": 4, "disagree": 3}, "on_each_pair's_order": {"agree": 20, "disagree": 1}, "mean_difference": -54.9, "mean_absolute_difference_as_percent_of_the_mean_size": 116.1, "mean_absolute_difference_in_changes_between_members_as_percent_of_their_mean_size": 7.1}, "LDA against r²SCAN+rVV10": {"on_each_member's_sign": {"agree": 4, "disagree": 3}, "on_each_pair's_order": {"agree": 20, "disagree": 0, "too_close_to_tell": 1}, "mean_difference": -26.8, "mean_absolute_difference_as_percent_of_the_mean_size": 56.6, "mean_absolute_difference_in_changes_between_members_as_percent_of_their_mean_size": 6.1}, "HSE06 against r²SCAN+rVV10": {"on_each_member's_sign": {"agree": 4, "disagree": 3}, "on_each_pair's_order": {"agree": 19, "disagree": 1, "too_close_to_tell": 1}, "mean_difference": -92.0, "mean_absolute_difference_as_percent_of_the_mean_size": 194.7, "mean_absolute_difference_in_changes_between_members_as_percent_of_their_mean_size": 15.8}}}, {"quantity": "the α-PbO₂-type phase's energy over the rutile one's, in meV per formula unit", "methods_and_checks": ["DFT in VASP at 0 K, in small ordered cells, from structures that the learned potential PET-MAD proposed. Each functional has its own relaxations, but for HSE06, which is on the r²SCAN+rVV10 structures. Of the checks against measurements that bear on such cells, r²SCAN+rVV10 passed none and missed 1, as the members' records say. A doped cell is one arrangement in one shape of cell, either of which can decide the sign of a change. Every method here puts undoped anatase, brookite and α-PbO₂-type TiO₂ below rutile, though all three are measured to lie above it."], "members": [{"member": "Ba", "note": "The rutile cell is partly rebuilt, since its framework has 2 bonds that the ideal phase lacks. The α-PbO₂-type cell may be better seen as another phase, since in r²SCAN+rVV10 1 of its Ti's octahedra has twisted into a trigonal prism. The α-PbO₂-type cell is partly rebuilt, since its framework has 6 bonds that the ideal phase lacks.", "r²SCAN+rVV10": -61.3, "PBEsol": -62.8, "LDA": -63.1, "HSE06": -62.8}, {"member": "Be", "note": "The rutile cell is partly rebuilt, since its framework has 1 bond that the ideal phase lacks. The α-PbO₂-type cell is partly rebuilt, since its framework has 1 bond that the ideal phase lacks.", "r²SCAN+rVV10": -10.8, "PBEsol": -4.8, "LDA": -14.3, "HSE06": 8.7}, {"member": "Ca", "r²SCAN+rVV10": -35.0, "PBEsol": -26.4, "LDA": -37.1, "HSE06": -12.3}, {"member": "Mg", "r²SCAN+rVV10": -17.8, "PBEsol": -13.0, "LDA": -20.7, "HSE06": 2.0}, {"member": "Pb", "note": "The α-PbO₂-type cell is partly rebuilt, since its framework has 2 bonds that the ideal phase lacks.", "r²SCAN+rVV10": -36.4, "PBEsol": -25.7, "LDA": -35.3, "HSE06": -16.9}, {"member": "Sr", "note": "The α-PbO₂-type cell is partly rebuilt, since its framework has 2 bonds that the ideal phase lacks.", "r²SCAN+rVV10": -47.9, "PBEsol": -37.5, "LDA": -49.6, "HSE06": -25.2}, {"member": "Zn", "r²SCAN+rVV10": -10.8, "PBEsol": -8.5, "LDA": -14.0, "HSE06": 5.0}], "agreement": {"margin": 1.5, "all methods": {"on_each_member's_sign": {"agree": 4, "disagree": 3}, "on_each_pair's_order": {"agree": 19, "disagree": 1, "too_close_to_tell": 1}}, "PBEsol against r²SCAN+rVV10": {"on_each_member's_sign": {"agree": 7, "disagree": 0}, "on_each_pair's_order": {"agree": 19, "disagree": 0, "too_close_to_tell": 2}, "mean_difference": 5.9, "mean_absolute_difference_as_percent_of_the_mean_size": 20.1, "mean_absolute_difference_in_changes_between_members_as_percent_of_their_mean_size": 23.2}, "LDA against r²SCAN+rVV10": {"on_each_member's_sign": {"agree": 7, "disagree": 0}, "on_each_pair's_order": {"agree": 19, "disagree": 0, "too_close_to_tell": 2}, "mean_difference": -2.01, "mean_absolute_difference_as_percent_of_the_mean_size": 7.4, "mean_absolute_difference_in_changes_between_members_as_percent_of_their_mean_size": 7.3}, "HSE06 against r²SCAN+rVV10": {"on_each_member's_sign": {"agree": 4, "disagree": 3}, "on_each_pair's_order": {"agree": 19, "disagree": 0, "too_close_to_tell": 2}, "mean_difference": 16.9, "mean_absolute_difference_as_percent_of_the_mean_size": 55.2, "mean_absolute_difference_in_changes_between_members_as_percent_of_their_mean_size": 35.5}}}]}